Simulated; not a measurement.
{"formula": "Rb2Sc2NpTe6", "space_group": "C2/m", "property": "relaxed structure and formation energy", "method": {"name": "r²SCAN+rVV10", "program": "dft", "known_error": "On compounds of Pa to Cm in our tests, with or without rVV10, it missed over 50 measured formation enthalpies by 0.07 to 0.08 eV per atom and 147 volumes by 2.2% on average."}, "notes": ["A learned potential took the relaxation's first steps, and DFT finished it. No distortion of lower symmetry was looked for, except any that an order of spins or orbitals brings, so the crystal may be unstable against one.", "The values with spin–orbit coupling rest on a further run, with no atom moved and the spins started along c. All the others leave it out. With Pa to Cm we haven't tested the coupling's effect on the formation energy against measurement, and it can differ much between functionals and between programs.", "The hull is built from a list of measured and predicted phases of these elements, in the same method. Most of those were relaxed by a learned potential and then loosely by DFT, which in a few left the potential's cell as it was.", "In our tests the cohesive energies of 22 transition metals missed by 0.4 eV per atom on average, and a compound carries its elements' errors in proportion.", "In our tests the cohesive energies of Th to Cm missed by up to 1 eV per atom.", "A label such as Te1 counts that element's sites, in the structure's order.", "The formation energy is relative to bcc Rb, hcp Sc (ferromagnetic in r²SCAN+rVV10, unlike the real metal; the moments lower that metal by about 40 meV per Sc atom), α-Np and trigonal Te.", "Our list of phases has no other structure of this formula, so none was compared.", "A partly filled 5f shell has several states in r²SCAN, and a calculation can end in one that is up to 0.1 eV per atom above the lowest, with another gap and another ranking of the magnetic orders.", "The moments on neptunium are the spins alone, without the orbital moment, which opposes the spin and is usually as large or larger. The real moments on neptunium, and their order, may be quite different, or they may vanish.", "Neptunium has no stable isotope, so this crystal is radioactive.", "Its gap is called direct or indirect in the zone of the magnetic cell, which is twice as large as the crystal's primitive cell and folds its bands.", "With moments on an open 5f shell, the gap in r²SCAN+rVV10 was typically one to two thirds of HSE06's in our tests, both without spin–orbit coupling, which may narrow them.", "With spin–orbit coupling a gap in r²SCAN+rVV10 is usually too narrow, so it needn't be nearer the real one than the gap without.", "r²SCAN+rVV10 can choose the wrong magnetic order, or give one to a crystal that really has none."], "caution": "Some of these results are doubtful; see the notes after them.", "structure": {"cell": {"a": 7.387, "b": 12.852, "c": 8.954, "beta": 105.66}, "sites": [["Rb", "4g", 0, 0.1633, 0], ["Sc", "4h", 0, 0.3323, 0.5], ["Np", "2c", 0, 0, 0.5], ["Te", "4i", 0.2828, 0, 0.3062], ["Te", "8j", 0.2364, 0.1703, 0.6944]], "relaxed_in": "r²SCAN+rVV10", "before_relaxation": {"source": "a calculated one from the Alexandria database", "space_group": "C2/m", "cell": {"a": 7.43, "b": 12.931, "c": 9.115, "beta": 105.57}, "sites": [["Rb", "4g", 0, 0.1639, 0], ["Sc", "4h", 0, 0.3324, 0.5], ["Np", "2c", 0, 0, 0.5], ["Te", "4i", 0.2825, 0, 0.3091], ["Te", "8j", 0.235, 0.1705, 0.6914]]}}, "values": {"formation_energy_eV_per_atom": -1.37, "energy_above_hull_meV_per_atom": 31, "cohesive_energy_eV_per_atom": 4.1, "band_gap_eV": 0.9, "gap_is_direct": false, "least_direct_gap_eV": 1.08, "density_g_per_cm3": 5.13, "volume_Å3_per_atom": 37.21, "magnetic_order": "antiferromagnetic", "kind_of_order_is_decided_in_this_method": true, "net_moment_μB_per_formula_unit": 0.0, "formation_energy_with_spin_orbit_eV_per_atom": -1.362, "band_gap_with_spin_orbit_eV": 0.73, "dimensions_of_bonding": 3, "is_polar": false, "nearest_neighbours_Å": {"Sc–Te": 2.94, "Np–Te": 3.04, "Rb–Te": 3.6}, "neighbours": {"Rb": "6 Te (2 at 3.60, 2 at 3.62 and 2 at 3.63 Å)", "Sc": "6 Te (2 at 2.94, 2 at 2.95 and 2 at 2.96 Å) [ScTe₆ octahedron]", "Np": "6 Te (4 at 3.04 and 2 at 3.05 Å) [NpTe₆ octahedron]", "Te1": "2 Sc at 2.95 Å, 1 Np at 3.05 Å and 2 Rb at 3.63 Å", "Te2": "2 Sc at 2.94 and 2.96 Å, 1 Np at 3.04 Å and 2 Rb at 3.60 and 3.62 Å"}, "lowest_mixture_of_other_formulas": [{"formula": "RbScTe2", "space_group": "R-3m", "share_of_atoms": 0.364, "formation_energy_eV_per_atom": -1.474, "structure_is_by_analogy": true}, {"formula": "RbSc3Te5", "space_group": "C2/m", "share_of_atoms": 0.273, "formation_energy_eV_per_atom": -1.473, "structure_is_by_analogy": true}, {"formula": "RbNpTe2", "space_group": "R-3m", "share_of_atoms": 0.242, "formation_energy_eV_per_atom": -1.432, "structure_is_from": "Alexandria"}, {"formula": "NpTe3", "space_group": "Cmcm", "share_of_atoms": 0.121, "formation_energy_eV_per_atom": -0.961, "structure_is_from": "the Materials Project"}], "energy_above_that_mixture_meV_per_atom": 31}, "notes_on_the_results": {"notes": ["Through its 6 Te, Sc shares edges with 3 Sc and 3 Np. Through its 6 Te, Np shares edges with 6 Sc. That count leaves out Rb.", "Its band edges weren't searched for again with spin–orbit coupling, so its gap with that may be too wide."]}, "run_times": {"relaxation_and_ground_state": ["The learned potential PET-OMat, first guess at the structure, which DFT may not use (11 atoms): 7 s on 4 vCPUs (AMD EPYC).", "r²SCAN+rVV10 single point (11 atoms, 3×3×3 k-mesh, spin-polarised): 84 s on 4 vCPUs (Intel Xeon).", "r²SCAN+rVV10 single point, 9 runs (spin-polarised): from 13 s (11 atoms, 48 k-points, light settings) to 4.9 min (22 atoms, 32 k-points, light settings) on 16 vCPUs, summing to 15 min.", "r²SCAN+rVV10 relaxation, 4 runs (spin-polarised): from 80 s (11 atoms, 100 k-points, 2 steps) to 10 min (22 atoms, 64 k-points, 2 steps) on 16 vCPUs, summing to 17 min.", "r²SCAN+rVV10 single point with band energies, 3 runs (22 atoms, spin-polarised): from 6.1 min (18 k-points, bands at 14 k-points) to 21 min (64 k-points, bands at 112 k-points) on 16 vCPUs (Intel Xeon), summing to 46 min.", "r²SCAN+rVV10+SOC single point with band energies (22 atoms, 18 k-points, bands at 14 k-points): 30 min on 16 vCPUs (Intel Xeon).", "Together these used 29 vCPU-hours."]}}